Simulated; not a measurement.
{"formula": "SrSnO3", "space_group": "C2/m", "property": "Mössbauer parameters", "of": {"nucleus": "119Sn"}, "method": {"name": "r²SCAN", "program": "dft", "known_error": "In our tests its isomer shifts missed 27 measured ones by 0.12 mm/s on average, and its splittings were typically a quarter off, and too large for tin(II)."}, "notes": ["The parameters are for atoms at rest. Velocities are for the γ ray of 23.87 keV. The splitting has the sign of eQVzz, for the excited level's tabulated quadrupole moment Q of −132 mb (Stone, IAEA, INDC(NDS)-0833, 2021).", "The isomer shift is against CaSnO₃ or SnO₂, from the density at the nucleus by a straight line that is fitted to the measured shifts of 27 sites. How well it ranks similar crystals hasn't been tested.", "Spin–orbit coupling is left out, which can move the gradients at and beside Sn. In our tests it moved some heavy elements' by next to nothing, and Bi's in Bi₂Se₃ by over half.", "The remaining notes are on the crystal's structure and ground state.", "The gap in r²SCAN is typically 20 to 30% too narrow, by our tests."], "structure": {"cell": {"a": 11.281, "b": 3.937, "c": 6.753, "beta": 96.75}, "sites": [["Sr", "4i", 0.1287, 0, 0.3755], ["Sn", "4i", 0.3709, 0, 0.0871], ["O", "4i", 0.1757, 0, 0.9769], ["O", "4i", 0.3407, 0, 0.3733], ["O", "4i", 0.4461, 0, 0.8195]], "relaxed_in": "r²SCAN", "starting_structure": "a calculated one from the Alexandria database"}, "values": {"sites": {"Sn": {"isomer_shift_mm_per_s": 0.22, "quadrupole_splitting_mm_per_s": 0.96, "Vzz_1e21_V_per_m2": -11.3, "asymmetry": 0.34, "Vzz_axis": "towards a neighbouring O"}}}, "ground_state": {"method": "r²SCAN", "program": "dft", "energy_above_hull_meV_per_atom": 124, "magnetic_order": "none"}, "notes_on_the_results": {"notes": ["By Löwdin's projections, Sn's valence shell holds 0.81 s and 1.47 p electrons, of which the p orbital along the axis of Vzz holds 0.50 electrons, and the two across it 0.48 each on average. These counts move charge from anions to cations, so they compare only between sites with like neighbours, and to about 0.03 electron. In our tests an imbalance of under 0.2 electron followed the gradient poorly. In a few test crystals an s electron was worth about +3.6 mm/s of shift, and a p electron −0.4.", "The remaining notes are on the crystal's structure and ground state.", "The crystal lies 124 meV per atom above another structure of this formula, a measured one (COD 9014162) in space group Pnma."]}, "run_times": {"this_property": ["r²SCAN single point with electric field gradients (10 atoms, 288 k-points): 16 s on 4 vCPUs (Intel Xeon).", "r²SCAN single point (10 atoms, 288 k-points): 25 s on 4 vCPUs (Intel Xeon).", "Together these used 2.7 vCPU-minutes."]}}